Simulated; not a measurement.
{"formula": "Na4U3RuN8", "space_group": "R-3m", "property": "spin–orbit splittings at the band edges", "method": {"name": "r²SCAN with spin–orbit coupling", "program": "dft", "known_error": "In our tests on 11 semiconductors with no atom heavier than tellurium, r²SCAN's split-off energies were typically 5% under the measured ones (in Carrier and Wei, arXiv:cond-mat/0403409), while its gaps are usually too narrow, and its spin splittings have had only one test against measurement (Sakano et al., arXiv:1205.3005)."}, "notes": ["The bands, and so the gap, were made self-consistent with spin–orbit coupling, with no atom moved.", "The crystal has an inversion, which with time reversal keeps every level twofold, so no band's spins are split.", "Coordinates of k are in the reciprocal axes of the conventional cell.", "The remaining notes are on the crystal's structure and ground state.", "In our tests against measurement, r²SCAN bound U₂N₃ too strongly, by 0.12 to 0.15 eV per atom, though it had UN's formation energy right.", "The ground state's two gaps alone don't show whether spin–orbit coupling has inverted the bands."], "caution": "Some of these results are doubtful; see the notes after them.", "values": {"r²SCAN_gap_without_the_coupling_eV": 0.21, "r²SCAN_gap_with_the_coupling_eV": 0.14, "valence_top_at": "zone-boundary point k = (0, 0, 1.5)", "conduction_bottom_at": "zone-boundary point k = (0, 0, 1.5)", "valence_spin_splitting_meV": 0, "valence_spin_splitting_coefficient_α_eV_Å": 0, "conduction_spin_splitting_meV": 0, "conduction_spin_splitting_coefficient_α_eV_Å": 0}, "structure": {"cell": {"a": 6.734, "c": 16.805}, "sites": [["Na", "3a", 0, 0, 0], ["Na", "9e", 0.5, 0, 0], ["U", "9d", 0.5, 0, 0.5], ["Ru", "3b", 0, 0, 0.5], ["N", "6c", 0, 0, 0.2304], ["N", "18h", 0.1597, 0.8403, 0.1038]], "relaxed_in": "r²SCAN", "starting_structure": "a calculated one from the Alexandria database"}, "ground_state": {"method": "r²SCAN", "program": "dft", "energy_above_hull_meV_per_atom": 49, "magnetic_order": "none"}, "notes_on_the_results": {"notes": ["In so narrow a gap the coupling may have inverted the bands, which this calculation doesn't check.", "Without the coupling, the valence edge at the zone-boundary point k = (0, 0, 1.5) has three levels within 247 meV. With it, the second pair of levels there lies 281 meV lower than the first, and the third 292 meV lower. The closest fit to one threefold level has a split-off energy of 26 meV. That doesn't count as a value, since the fit misses one of the levels by 25 meV.", "Without the coupling, the conduction edge isn't a threefold level that lies clear of the other bands, so it gets no split-off energy.", "The remaining notes are on the crystal's structure and ground state.", "In r²SCAN, a gap as narrow as this crystal's is often half the real one, or less."]}, "run_times": {"this_property": ["r²SCAN+SOC single point with band energies (16 atoms, 4×4×4 k-mesh, with a search for the band edges over many further k-points): 12 s on 16 vCPUs (Intel Xeon)."]}}